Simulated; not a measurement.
{"formula": "RbNbCl6", "space_group": "R-3", "property": "refractive index and optical absorption", "method": {"name": "r²SCAN+rVV10 by independent particles, moved to HSE06's gap, without excitons, local fields, phonons or spin–orbit coupling", "program": "dft", "known_error": "In our tests on 54 crystals with direct gaps over 1.2 eV, it missed the refractive index measured below the gap by 3% on average, while Abbe numbers were about a quarter too high, and absorption near the edge was often only half the measured."}, "notes": ["The onsets share the error of HSE06's gap. We have no test on such crystals, and in our tests on other compounds of early transition metals HSE06 was usually wider than the measured gap, mostly an edge of absorption, by 0.4 to 1.0 eV.", "Coordinates of k are in the reciprocal axes of the conventional cell.", "The remaining notes are on the crystal's structure and ground state.", "The gap of a halide in r²SCAN+rVV10 is typically 25 to 35% too narrow, by our tests."], "structure": {"cell": {"a": 9.31, "c": 8.558}, "sites": [["Rb", "3a", 0, 0, 0], ["Nb", "3b", 0, 0, 0.5], ["Cl", "18f", 0.0567, 0.2289, 0.6608]], "relaxed_in": "r²SCAN+rVV10", "starting_structure": "a calculated one from the Open Quantum Materials Database"}, "values": {"refractive_index_at_long_wavelengths": 2.03, "electronic_permittivity": 4.11, "refractive_index_at_589_nm": 2.15, "refractive_index_at_589_nm_by_polarisation": {"across c": 2.16, "along c": 2.15}, "birefringence_at_long_wavelengths": 0.001, "birefringence_at_589_nm": 0.007, "abbe_number": 9.7, "onset_of_direct_absorption_at_1_per_μm_eV": 3.4, "onset_above_band_gap_eV": 0.08, "onset_of_direct_absorption_at_10_per_μm_eV": 3.49, "direct_absorption_at_589_nm_per_μm": 0, "efficiency_of_an_ideal_solar_cell_0.5_μm_thick_by_direct_absorption_percent": 1.7}, "ground_state": {"method": "r²SCAN+rVV10", "program": "dft", "energy_above_hull_meV_per_atom": 7, "magnetic_order": "none"}, "notes_on_the_results": {"notes": ["Every transition is moved up by 0.82 eV, which makes the least direct gap 3.37 eV, as in HSE06. The band gap in HSE06 is 3.32 eV, and without phonons nothing is absorbed between the two.", "The transition across r²SCAN+rVV10's least direct gap, at the zone-boundary point k = (0.5, 0.5, 0), is forbidden or nearly so: its Kane energy 2|p|²/m is under 0.01 eV. The first transition at that point whose mean Kane energy is 1 eV or more lies 0.58 eV higher.", "The polarisations' onsets lie close together: their spread, from where one reaches 1 per μm to where all do, is 0.04 eV.", "Up to 10 eV, the mean ε₂, smoothed by 0.1 eV, has peaks of 8.4 at 4.2 eV, 0.69 at 5.7 eV, 3.5 at 7.1 eV and 4.4 at 8.5 eV.", "The remaining notes are on the crystal's structure and ground state.", "The crystal lies 7 meV per atom above another structure of this formula, one from the Materials Project in space group C2/c."]}, "run_times": {"this_property": ["HSE06 single point with band energies (8 atoms, 54 k-points, bands at 5 k-points): 5 s on 16 vCPUs (AMD EPYC).", "r²SCAN+rVV10 single point with independent-particle optics (8 atoms, 100 k-points, 76 bands, k·p interpolation between the k-points): 21 s on 4 vCPUs (Intel Xeon).", "r²SCAN+rVV10 single point with independent-particle optics (8 atoms, 100 k-points, 1 k-point for the optics, 23 empty bands): 16 s on 4 vCPUs (Intel Xeon).", "Together these used 3.8 vCPU-minutes."]}}